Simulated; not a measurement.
{"series": "A free film of a compound in the phase monoclinic (P2₁/c) with (111) faces, 6 layers of cations thick, at its crystal's own lattice, bare, doped with 1 × (2 Al for the host's cation and 1 O vacancy) in the cell", "what_changes": "the compound", "about": "These values are gathered from the members' own records, and the series may have further members that aren't given here. A pair of members is compared in the methods that have both. The methods disagree on it if two put it in opposite orders, each by more than any stated margin, and it's otherwise too close to tell if one is within that margin. Signs are counted likewise. A percentage is null where the mean size is within the margin. Agreement between methods doesn't show that they're right.", "quantities": [{"quantity": "the segregation energy from the middle to the top layer, in eV for each atom of the first-named dopant", "methods_and_checks": ["Single points, in VASP unless another code is named, on r²SCAN+rVV10 structures that the learned potential PET-MAD searched, at 0 K with static nuclei. One-shot HSE06 is HSE06's energy and levels on r²SCAN+rVV10's orbitals, without self-consistency. Each member is in the lowest form that was found to keep its phase and its dopants' depth, and their sites in those needn't be alike. r²SCAN+rVV10's segregation energies, against 4 estimated from annealed surfaces (Y in ZrO2 and Al2O3, Ca in MgO and Mg in Al2O3): 143% off on average (our mark is 50%), and 3 are too large in size; 4 of 4 have the right sign. This missed our marks. Their trends across dopants, and the solution energies, are unchecked. A search with twice the effort, from another seed, found a lower form, by over 0.05 eV a cell, in 3 of 35 of the dopants' depths that keep their phase. The largest gain was 1.05 eV a cell, or 70% of their mean solution energy."], "members": [{"member": "HfO2", "r²SCAN+rVV10": -1.002, "r²SCAN": -0.965, "PBEsol": -0.831, "LDA": -0.854, "one-shot HSE06": -0.94}, {"member": "ZrO2", "r²SCAN+rVV10": -0.911, "r²SCAN": -0.887, "PBEsol": -0.76, "LDA": -0.779, "one-shot HSE06": -0.887}], "agreement": {"margin": 0.03, "all methods": {"on_each_member's_sign": {"agree": 2, "disagree": 0}, "on_each_pair's_order": {"agree": 1, "disagree": 0}}, "r²SCAN against r²SCAN+rVV10": {"on_each_member's_sign": {"agree": 2, "disagree": 0}, "on_each_pair's_order": {"agree": 1, "disagree": 0}, "mean_difference": 0.0305, "mean_absolute_difference_as_percent_of_the_mean_size": 3.2, "mean_absolute_difference_in_changes_between_members_as_percent_of_their_mean_size": 14.3}, "PBEsol against r²SCAN+rVV10": {"on_each_member's_sign": {"agree": 2, "disagree": 0}, "on_each_pair's_order": {"agree": 1, "disagree": 0}, "mean_difference": 0.161, "mean_absolute_difference_as_percent_of_the_mean_size": 16.8, "mean_absolute_difference_in_changes_between_members_as_percent_of_their_mean_size": 22.0}, "LDA against r²SCAN+rVV10": {"on_each_member's_sign": {"agree": 2, "disagree": 0}, "on_each_pair's_order": {"agree": 1, "disagree": 0}, "mean_difference": 0.14, "mean_absolute_difference_as_percent_of_the_mean_size": 14.6, "mean_absolute_difference_in_changes_between_members_as_percent_of_their_mean_size": 17.6}, "one-shot HSE06 against r²SCAN+rVV10": {"on_each_member's_sign": {"agree": 2, "disagree": 0}, "on_each_pair's_order": {"agree": 1, "disagree": 0}, "mean_difference": 0.043, "mean_absolute_difference_as_percent_of_the_mean_size": 4.5, "mean_absolute_difference_in_changes_between_members_as_percent_of_their_mean_size": 41.8}}}, {"quantity": "the segregation energy from the middle to the second layer, in eV for each atom of the first-named dopant", "methods_and_checks": ["Single points, in VASP unless another code is named, on r²SCAN+rVV10 structures that the learned potential PET-MAD searched, at 0 K with static nuclei. One-shot HSE06 is HSE06's energy and levels on r²SCAN+rVV10's orbitals, without self-consistency. Each member is in the lowest form that was found to keep its phase and its dopants' depth, and their sites in those needn't be alike. r²SCAN+rVV10's segregation energies, against 4 estimated from annealed surfaces (Y in ZrO2 and Al2O3, Ca in MgO and Mg in Al2O3): 143% off on average (our mark is 50%), and 3 are too large in size; 4 of 4 have the right sign. This missed our marks. Their trends across dopants, and the solution energies, are unchecked. A search with twice the effort, from another seed, found a lower form, by over 0.05 eV a cell, in 3 of 35 of the dopants' depths that keep their phase. The largest gain was 1.05 eV a cell, or 70% of their mean solution energy."], "members": [{"member": "HfO2", "r²SCAN+rVV10": -0.484, "r²SCAN": -0.503, "PBEsol": -0.416, "LDA": -0.323, "one-shot HSE06": -0.503}, {"member": "ZrO2", "r²SCAN+rVV10": -0.468, "r²SCAN": -0.486, "PBEsol": -0.383, "LDA": -0.291, "one-shot HSE06": -0.469}], "agreement": {"margin": 0.03, "all methods": {"on_each_member's_sign": {"agree": 2, "disagree": 0}, "on_each_pair's_order": {"agree": 0, "disagree": 0, "too_close_to_tell": 1}}, "r²SCAN against r²SCAN+rVV10": {"on_each_member's_sign": {"agree": 2, "disagree": 0}, "on_each_pair's_order": {"agree": 0, "disagree": 0, "too_close_to_tell": 1}, "mean_difference": -0.0185, "mean_absolute_difference_as_percent_of_the_mean_size": 3.9, "mean_absolute_difference_in_changes_between_members_as_percent_of_their_mean_size": null}, "PBEsol against r²SCAN+rVV10": {"on_each_member's_sign": {"agree": 2, "disagree": 0}, "on_each_pair's_order": {"agree": 0, "disagree": 0, "too_close_to_tell": 1}, "mean_difference": 0.0765, "mean_absolute_difference_as_percent_of_the_mean_size": 16.1, "mean_absolute_difference_in_changes_between_members_as_percent_of_their_mean_size": null}, "LDA against r²SCAN+rVV10": {"on_each_member's_sign": {"agree": 2, "disagree": 0}, "on_each_pair's_order": {"agree": 0, "disagree": 0, "too_close_to_tell": 1}, "mean_difference": 0.169, "mean_absolute_difference_as_percent_of_the_mean_size": 35.5, "mean_absolute_difference_in_changes_between_members_as_percent_of_their_mean_size": null}, "one-shot HSE06 against r²SCAN+rVV10": {"on_each_member's_sign": {"agree": 2, "disagree": 0}, "on_each_pair's_order": {"agree": 0, "disagree": 0, "too_close_to_tell": 1}, "mean_difference": -0.01, "mean_absolute_difference_as_percent_of_the_mean_size": 2.1, "mean_absolute_difference_in_changes_between_members_as_percent_of_their_mean_size": null}}}, {"quantity": "the segregation energy from the second to the top layer, in eV for each atom of the first-named dopant", "methods_and_checks": ["Single points, in VASP unless another code is named, on r²SCAN+rVV10 structures that the learned potential PET-MAD searched, at 0 K with static nuclei. One-shot HSE06 is HSE06's energy and levels on r²SCAN+rVV10's orbitals, without self-consistency. Each member is in the lowest form that was found to keep its phase and its dopants' depth, and their sites in those needn't be alike. r²SCAN+rVV10's segregation energies, against 4 estimated from annealed surfaces (Y in ZrO2 and Al2O3, Ca in MgO and Mg in Al2O3): 143% off on average (our mark is 50%), and 3 are too large in size; 4 of 4 have the right sign. This missed our marks. Their trends across dopants, and the solution energies, are unchecked. A search with twice the effort, from another seed, found a lower form, by over 0.05 eV a cell, in 3 of 35 of the dopants' depths that keep their phase. The largest gain was 1.05 eV a cell, or 70% of their mean solution energy."], "members": [{"member": "HfO2", "r²SCAN+rVV10": -0.518, "r²SCAN": -0.461, "PBEsol": -0.415, "LDA": -0.531, "one-shot HSE06": -0.438}, {"member": "ZrO2", "r²SCAN+rVV10": -0.443, "r²SCAN": -0.401, "PBEsol": -0.377, "LDA": -0.488, "one-shot HSE06": -0.418}], "agreement": {"margin": 0.03, "all methods": {"on_each_member's_sign": {"agree": 2, "disagree": 0}, "on_each_pair's_order": {"agree": 0, "disagree": 0, "too_close_to_tell": 1}}, "r²SCAN against r²SCAN+rVV10": {"on_each_member's_sign": {"agree": 2, "disagree": 0}, "on_each_pair's_order": {"agree": 1, "disagree": 0}, "mean_difference": 0.0495, "mean_absolute_difference_as_percent_of_the_mean_size": 10.3, "mean_absolute_difference_in_changes_between_members_as_percent_of_their_mean_size": 20.0}, "PBEsol against r²SCAN+rVV10": {"on_each_member's_sign": {"agree": 2, "disagree": 0}, "on_each_pair's_order": {"agree": 1, "disagree": 0}, "mean_difference": 0.0845, "mean_absolute_difference_as_percent_of_the_mean_size": 17.6, "mean_absolute_difference_in_changes_between_members_as_percent_of_their_mean_size": 49.3}, "LDA against r²SCAN+rVV10": {"on_each_member's_sign": {"agree": 2, "disagree": 0}, "on_each_pair's_order": {"agree": 1, "disagree": 0}, "mean_difference": -0.029, "mean_absolute_difference_as_percent_of_the_mean_size": 6.0, "mean_absolute_difference_in_changes_between_members_as_percent_of_their_mean_size": 42.7}, "one-shot HSE06 against r²SCAN+rVV10": {"on_each_member's_sign": {"agree": 2, "disagree": 0}, "on_each_pair's_order": {"agree": 0, "disagree": 0, "too_close_to_tell": 1}, "mean_difference": 0.0525, "mean_absolute_difference_as_percent_of_the_mean_size": 10.9, "mean_absolute_difference_in_changes_between_members_as_percent_of_their_mean_size": 73.3}}}, {"quantity": "the solution energy in the middle, against the dopants' and the host's own compounds, in eV for each atom of the first-named dopant", "methods_and_checks": ["Single points, in VASP unless another code is named, on r²SCAN+rVV10 structures that the learned potential PET-MAD searched, at 0 K with static nuclei. One-shot HSE06 is HSE06's energy and levels on r²SCAN+rVV10's orbitals, without self-consistency. Each member is in the lowest form that was found to keep its phase and its dopants' depth, and their sites in those needn't be alike. r²SCAN+rVV10's segregation energies, against 4 estimated from annealed surfaces (Y in ZrO2 and Al2O3, Ca in MgO and Mg in Al2O3): 143% off on average (our mark is 50%), and 3 are too large in size; 4 of 4 have the right sign. This missed our marks. Their trends across dopants, and the solution energies, are unchecked. A search with twice the effort, from another seed, found a lower form, by over 0.05 eV a cell, in 3 of 35 of the dopants' depths that keep their phase. The largest gain was 1.05 eV a cell, or 70% of their mean solution energy."], "members": [{"member": "HfO2", "r²SCAN+rVV10": 1.639, "r²SCAN": 1.568, "PBEsol": 1.479, "LDA": 1.575, "one-shot HSE06": 1.511}, {"member": "ZrO2", "r²SCAN+rVV10": 1.597, "r²SCAN": 1.531, "PBEsol": 1.445, "LDA": 1.547, "one-shot HSE06": 1.483}], "agreement": {"margin": 0.03, "all methods": {"on_each_member's_sign": {"agree": 2, "disagree": 0}, "on_each_pair's_order": {"agree": 0, "disagree": 0, "too_close_to_tell": 1}}, "r²SCAN against r²SCAN+rVV10": {"on_each_member's_sign": {"agree": 2, "disagree": 0}, "on_each_pair's_order": {"agree": 1, "disagree": 0}, "mean_difference": -0.0685, "mean_absolute_difference_as_percent_of_the_mean_size": 4.2, "mean_absolute_difference_in_changes_between_members_as_percent_of_their_mean_size": 11.9}, "PBEsol against r²SCAN+rVV10": {"on_each_member's_sign": {"agree": 2, "disagree": 0}, "on_each_pair's_order": {"agree": 1, "disagree": 0}, "mean_difference": -0.156, "mean_absolute_difference_as_percent_of_the_mean_size": 9.6, "mean_absolute_difference_in_changes_between_members_as_percent_of_their_mean_size": 19.0}, "LDA against r²SCAN+rVV10": {"on_each_member's_sign": {"agree": 2, "disagree": 0}, "on_each_pair's_order": {"agree": 0, "disagree": 0, "too_close_to_tell": 1}, "mean_difference": -0.057, "mean_absolute_difference_as_percent_of_the_mean_size": 3.5, "mean_absolute_difference_in_changes_between_members_as_percent_of_their_mean_size": 33.3}, "one-shot HSE06 against r²SCAN+rVV10": {"on_each_member's_sign": {"agree": 2, "disagree": 0}, "on_each_pair's_order": {"agree": 0, "disagree": 0, "too_close_to_tell": 1}, "mean_difference": -0.121, "mean_absolute_difference_as_percent_of_the_mean_size": 7.5, "mean_absolute_difference_in_changes_between_members_as_percent_of_their_mean_size": 33.3}}}, {"quantity": "the solution energy in the top layer, against the dopants' and the host's own compounds, in eV for each atom of the first-named dopant", "methods_and_checks": ["Single points, in VASP unless another code is named, on r²SCAN+rVV10 structures that the learned potential PET-MAD searched, at 0 K with static nuclei. One-shot HSE06 is HSE06's energy and levels on r²SCAN+rVV10's orbitals, without self-consistency. Each member is in the lowest form that was found to keep its phase and its dopants' depth, and their sites in those needn't be alike. r²SCAN+rVV10's segregation energies, against 4 estimated from annealed surfaces (Y in ZrO2 and Al2O3, Ca in MgO and Mg in Al2O3): 143% off on average (our mark is 50%), and 3 are too large in size; 4 of 4 have the right sign. This missed our marks. Their trends across dopants, and the solution energies, are unchecked. A search with twice the effort, from another seed, found a lower form, by over 0.05 eV a cell, in 3 of 35 of the dopants' depths that keep their phase. The largest gain was 1.05 eV a cell, or 70% of their mean solution energy."], "members": [{"member": "HfO2", "r²SCAN+rVV10": 0.637, "r²SCAN": 0.604, "PBEsol": 0.648, "LDA": 0.721, "one-shot HSE06": 0.57}, {"member": "ZrO2", "r²SCAN+rVV10": 0.685, "r²SCAN": 0.643, "PBEsol": 0.684, "LDA": 0.768, "one-shot HSE06": 0.596}], "agreement": {"margin": 0.03, "all methods": {"on_each_member's_sign": {"agree": 2, "disagree": 0}, "on_each_pair's_order": {"agree": 0, "disagree": 0, "too_close_to_tell": 1}}, "r²SCAN against r²SCAN+rVV10": {"on_each_member's_sign": {"agree": 2, "disagree": 0}, "on_each_pair's_order": {"agree": 1, "disagree": 0}, "mean_difference": -0.0375, "mean_absolute_difference_as_percent_of_the_mean_size": 5.7, "mean_absolute_difference_in_changes_between_members_as_percent_of_their_mean_size": 18.8}, "PBEsol against r²SCAN+rVV10": {"on_each_member's_sign": {"agree": 2, "disagree": 0}, "on_each_pair's_order": {"agree": 1, "disagree": 0}, "mean_difference": 0.005, "mean_absolute_difference_as_percent_of_the_mean_size": 0.9, "mean_absolute_difference_in_changes_between_members_as_percent_of_their_mean_size": 25.0}, "LDA against r²SCAN+rVV10": {"on_each_member's_sign": {"agree": 2, "disagree": 0}, "on_each_pair's_order": {"agree": 1, "disagree": 0}, "mean_difference": 0.0835, "mean_absolute_difference_as_percent_of_the_mean_size": 12.6, "mean_absolute_difference_in_changes_between_members_as_percent_of_their_mean_size": 2.1}, "one-shot HSE06 against r²SCAN+rVV10": {"on_each_member's_sign": {"agree": 2, "disagree": 0}, "on_each_pair's_order": {"agree": 0, "disagree": 0, "too_close_to_tell": 1}, "mean_difference": -0.078, "mean_absolute_difference_as_percent_of_the_mean_size": 11.8, "mean_absolute_difference_in_changes_between_members_as_percent_of_their_mean_size": 45.8}}}, {"quantity": "the change in the top's vacuum level over the bottom's, with the dopants in the top layer, in eV", "methods_and_checks": ["Single points, in VASP unless another code is named, on r²SCAN+rVV10 structures that the learned potential PET-MAD searched, at 0 K with static nuclei. One-shot HSE06 is HSE06's energy and levels on r²SCAN+rVV10's orbitals, without self-consistency. Each member is in the lowest form that was found to keep its phase and its dopants' depth, and their sites in those needn't be alike. It hasn't been checked against measurements. A search with twice the effort, from another seed, found a lower form, by over 0.05 eV a cell, in 3 of 35 of the dopants' depths that keep their phase. The largest gain was 1.05 eV a cell, or 70% of their mean solution energy. A doped film often has several nearly tied forms, and which is lowest can change the vacuum's step by 1 eV, or as much as its whole size."], "members": [{"member": "HfO2", "r²SCAN+rVV10": 0.25, "r²SCAN": 0.25, "PBEsol": 0.23, "LDA": 0.21}, {"member": "ZrO2", "r²SCAN+rVV10": 0.28, "r²SCAN": 0.28, "PBEsol": 0.25, "LDA": 0.24}], "agreement": {"margin": 0.05, "all methods": {"on_each_member's_sign": {"agree": 2, "disagree": 0}, "on_each_pair's_order": {"agree": 0, "disagree": 0, "too_close_to_tell": 1}}, "r²SCAN against r²SCAN+rVV10": {"on_each_member's_sign": {"agree": 2, "disagree": 0}, "on_each_pair's_order": {"agree": 0, "disagree": 0, "too_close_to_tell": 1}, "mean_difference": 0.0, "mean_absolute_difference_as_percent_of_the_mean_size": 0.0, "mean_absolute_difference_in_changes_between_members_as_percent_of_their_mean_size": null}, "PBEsol against r²SCAN+rVV10": {"on_each_member's_sign": {"agree": 2, "disagree": 0}, "on_each_pair's_order": {"agree": 0, "disagree": 0, "too_close_to_tell": 1}, "mean_difference": -0.025, "mean_absolute_difference_as_percent_of_the_mean_size": 9.4, "mean_absolute_difference_in_changes_between_members_as_percent_of_their_mean_size": null}, "LDA against r²SCAN+rVV10": {"on_each_member's_sign": {"agree": 2, "disagree": 0}, "on_each_pair's_order": {"agree": 0, "disagree": 0, "too_close_to_tell": 1}, "mean_difference": -0.04, "mean_absolute_difference_as_percent_of_the_mean_size": 15.1, "mean_absolute_difference_in_changes_between_members_as_percent_of_their_mean_size": null}}}]}